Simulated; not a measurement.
{"series": "CCCHCO* → CCHCC* + O*, on the clean faces of conductors", "what_changes": "the face", "about": "These values are gathered from the members' own records, and the series may have further members that aren't given here. A pair of members is compared in the methods that have both. The methods disagree on it if two put it in opposite orders, each by more than any stated margin, and it's otherwise too close to tell if one is within that margin. Signs are counted likewise. A percentage is null where the mean size is within the margin. Agreement between methods doesn't show that they're right.", "quantities": [{"quantity": "the reaction's energy, in eV", "methods_and_checks": ["Plane-wave PAW DFT. rev-vdW-DF2 made the structures and vibrations, from starts that learned potentials proposed, and r²SCAN+rVV10, optB88-vdW and RPBE are single points on those structures. optB88-vdW is close kin to rev-vdW-DF2, so their agreement shows little, and RPBE has no dispersion, so it binds large fragments too weakly. A star marks what is adsorbed. Each fragment is alone in its cell on a clean face, where a film that grows is crowded and rough. Energies are electronic, with no zero-point energy unless they say so. Against 9 binding energies of H, O and small molecules on Ru, Rh and Ir, derived from measurements, the mean absolute error was 0.33 eV (29% of the mean size) in rev-vdW-DF2, 0.49 (43%) in r²SCAN+rVV10, 0.33 (29%) in optB88-vdW and 0.29 (25%) in RPBE. In rev-vdW-DF2, all of them were too strong. RPBE's error is mostly that of NH₃ and two alkanes, which it binds too weakly or not at all. In rev-vdW-DF2, 7 differences between them of over 0.2 eV (0.61 on average) were 25% off, and 100% had the right sign. So rev-vdW-DF2 missed our pass mark (0.2 eV and 25%, with differences under 50% off and 85% right in sign). Trends between faces are barely tested. No measured case had a halogen, a precursor or a large ligand, or was on Mo or a compound."], "members": [{"member": "Cu(111)", "rev-vdW-DF2": 1.04, "r²SCAN+rVV10": 0.86, "optB88-vdW": 1.04, "RPBE": 1.21}, {"member": "Ir(100)", "rev-vdW-DF2": 0.25, "r²SCAN+rVV10": 0.16, "optB88-vdW": 0.28, "RPBE": 0.51}], "agreement": {"margin": 0.05, "all methods but RPBE": {"on_each_member's_sign": {"agree": 2, "disagree": 0}, "on_each_pair's_order": {"agree": 1, "disagree": 0}}, "all methods": {"on_each_member's_sign": {"agree": 2, "disagree": 0}, "on_each_pair's_order": {"agree": 1, "disagree": 0}}, "r²SCAN+rVV10 against rev-vdW-DF2": {"on_each_member's_sign": {"agree": 2, "disagree": 0}, "on_each_pair's_order": {"agree": 1, "disagree": 0}, "mean_difference": -0.135, "mean_absolute_difference_as_percent_of_the_mean_size": 20.9, "mean_absolute_difference_in_changes_between_members_as_percent_of_their_mean_size": 11.4}, "optB88-vdW against rev-vdW-DF2": {"on_each_member's_sign": {"agree": 2, "disagree": 0}, "on_each_pair's_order": {"agree": 1, "disagree": 0}, "mean_difference": 0.015, "mean_absolute_difference_as_percent_of_the_mean_size": 2.3, "mean_absolute_difference_in_changes_between_members_as_percent_of_their_mean_size": 3.8}, "RPBE against rev-vdW-DF2": {"on_each_member's_sign": {"agree": 2, "disagree": 0}, "on_each_pair's_order": {"agree": 1, "disagree": 0}, "mean_difference": 0.215, "mean_absolute_difference_as_percent_of_the_mean_size": 33.3, "mean_absolute_difference_in_changes_between_members_as_percent_of_their_mean_size": 11.4}}}, {"quantity": "the barrier, as the rise from the reactants to the highest of them, the top and the products, in eV", "methods_and_checks": ["Plane-wave PAW DFT. rev-vdW-DF2 made the structures and vibrations, from starts that learned potentials proposed, and r²SCAN+rVV10, optB88-vdW and RPBE are single points on those structures. optB88-vdW is close kin to rev-vdW-DF2, so their agreement shows little, and RPBE has no dispersion, so it binds large fragments too weakly. A star marks what is adsorbed. Each fragment is alone in its cell on a clean face, where a film that grows is crowded and rough. Energies are electronic, with no zero-point energy unless they say so. Against 15 barriers of small molecules on Ru, Rh, Ir and NiAl, derived from measurements (three are those of functionals that match molecular beams, one of them RPBE), the mean absolute error was 0.41 eV (46% of the mean size) in rev-vdW-DF2, 0.50 (55%) in r²SCAN+rVV10, 0.35 (39%) in optB88-vdW and 0.16 (18%) in RPBE. On average rev-vdW-DF2 put the 7 from the gas 0.56 eV (77%) too low, the 5 splittings on the surface 0.29 eV (31%) too low and the 3 recombinations 0.28 eV (22%) too high. In rev-vdW-DF2, 29 differences between them of over 0.2 eV (0.87 on average) were 58% off, and 86% had the right sign. So rev-vdW-DF2 missed our pass mark (0.2 eV and 25%, with differences under 50% off and 85% right in sign). RPBE met it. Trends between faces are barely tested. No measured case had a halogen, a precursor or a large ligand, or was on Mo or a silicide."], "members": [{"member": "Cu(111)", "rev-vdW-DF2": 1.92, "r²SCAN+rVV10": 1.96, "optB88-vdW": 1.88, "RPBE": 2.02}, {"member": "Ir(100)", "rev-vdW-DF2": 1.19, "r²SCAN+rVV10": 1.17, "optB88-vdW": 1.23, "RPBE": 1.48}], "agreement": {"margin": 0.05, "all methods but RPBE": {"on_each_member's_sign": {"agree": 2, "disagree": 0}, "on_each_pair's_order": {"agree": 1, "disagree": 0}}, "all methods": {"on_each_member's_sign": {"agree": 2, "disagree": 0}, "on_each_pair's_order": {"agree": 1, "disagree": 0}}, "r²SCAN+rVV10 against rev-vdW-DF2": {"on_each_member's_sign": {"agree": 2, "disagree": 0}, "on_each_pair's_order": {"agree": 1, "disagree": 0}, "mean_difference": 0.01, "mean_absolute_difference_as_percent_of_the_mean_size": 1.9, "mean_absolute_difference_in_changes_between_members_as_percent_of_their_mean_size": 8.2}, "optB88-vdW against rev-vdW-DF2": {"on_each_member's_sign": {"agree": 2, "disagree": 0}, "on_each_pair's_order": {"agree": 1, "disagree": 0}, "mean_difference": 0.0, "mean_absolute_difference_as_percent_of_the_mean_size": 2.6, "mean_absolute_difference_in_changes_between_members_as_percent_of_their_mean_size": 11.0}, "RPBE against rev-vdW-DF2": {"on_each_member's_sign": {"agree": 2, "disagree": 0}, "on_each_pair's_order": {"agree": 1, "disagree": 0}, "mean_difference": 0.195, "mean_absolute_difference_as_percent_of_the_mean_size": 12.5, "mean_absolute_difference_in_changes_between_members_as_percent_of_their_mean_size": 26.0}}}]}